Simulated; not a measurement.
{"formula": "Ca3Co4As4", "space_group": "I-43m", "property": "plasma frequency and Fermi velocity", "method": {"name": "r²SCAN", "program": "The DFT code and BoltzTraP2 26.3.1", "known_error": "In our tests on 28 metals, its plasma frequencies missed the measured ones by 13% in the median and were mostly too high, most of all in the magnets Fe and FeSn, at 1.7 and 2.6 times the measured."}, "notes": ["BoltzTraP2 interpolated the bands from 35 irreducible k-points. The sums over the Fermi surface are at 300 K, without spin–orbit coupling. The plasma frequency is Drude's, unscreened. All electrons are taken to have one mean free path λ, which isn't calculated. Correlations that make electrons heavier are left out.", "These are the figures of the magnetic order that is given, and can change much with that order.", "The remaining notes are on the crystal's structure and ground state.", "r²SCAN puts the magnetic metals Cr, Fe and Co too low in energy beside many of their compounds, so one that has been made can seem unstable, most of all where that element is among its competing phases.", "r²SCAN can give a metal moments that are too large, or that the real one lacks, and can choose the wrong order."], "structure": {"cell": {"a": 7.257}, "sites": [["Ca", "6b", 0, 0.5, 0.5], ["Co", "8c", 0.1293, 0.1293, 0.1293], ["As", "8c", 0.312, 0.312, 0.312]], "relaxed_in": "r²SCAN", "starting_structure": "a calculated one from the Alexandria database"}, "values": {"plasma_frequency_eV": 2.16, "rms_fermi_velocity_1e5_m_per_s": 3.09, "resistivity_times_mean_free_path_1e-16_ohm_m2": 33.0}, "ground_state": {"method": "r²SCAN", "program": "dft", "energy_above_hull_meV_per_atom": 77, "magnetic_order": "antiferromagnetic"}, "notes_on_the_results": {"notes": ["On their own k-mesh, these sums have 0.33 states per eV and atom at the Fermi level."]}, "run_times": {"this_property": ["r²SCAN single point with band energies, 3 runs (22 atoms, 256 k-points, spin-polarised): from 28 s (bands at 19 k-points) to 4.4 min (bands at 320 k-points) on 16 vCPUs (AMD EPYC), summing to 5.7 min.", "BoltzTraP2, band interpolation and Boltzmann transport, 2 runs (22 atoms, 14 bands): 4 s (19 irreducible k-points) and 4 s (35 irreducible k-points) on 4 vCPUs (Intel Xeon).", "Together these used 92 vCPU-minutes."]}}